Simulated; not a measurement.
{"formula": "Cu2MnSnTe2Se2", "space_group": "C2", "property": "altermagnetism and spin splitting", "method": {"name": "r²SCAN+rVV10", "program": "dft", "known_error": "Its classing of a given order agreed with a second analysis for all 137 antiferromagnets in our tests, so it is as sure as the calculated order and structure."}, "notes": ["The values leave out spin–orbit coupling.", "The remaining notes are on the crystal's structure and ground state.", "r²SCAN+rVV10 can choose the wrong magnetic order, or give one to a crystal that really has none."], "caution": "The crystal's structure or ground state is in some doubt; see the notes after the results.", "structure": {"cell": {"a": 13.155, "b": 5.941, "c": 5.935, "beta": 116.25}, "sites": [["Cu", "4c", 0.2499, 0, 0.2749], ["Mn", "2a", 0, 0.4722, 0], ["Sn", "2b", 0, 0.0193, 0.5], ["Te", "4c", 0.1394, 0.7454, 0.8947], ["Se", "4c", 0.136, 0.2555, 0.3815]], "relaxed_in": "r²SCAN+rVV10", "starting_structure": "a calculated one from the Open Quantum Materials Database"}, "values": {"is_altermagnet": false, "largest_spin_moment_within_a_sphere_μB": 4.22}, "ground_state": {"method": "r²SCAN+rVV10", "program": "dft", "energy_above_hull_meV_per_atom": 54, "magnetic_order": "antiferromagnetic"}, "notes_on_the_results": {"notes": ["In the calculated order, spins are opposed in half of the Mn–Mn pairs at 5.94 Å and in none at 7.22 Å. The real crystal's pattern can be another.", "It isn't an altermagnet, since a translation takes one spin's atoms to the other's, which makes the two spins' bands the same at every k-point. None of the orders that were searched is one.", "The remaining notes are on the crystal's structure and ground state.", "The ground state's band edges weren't searched for again with spin–orbit coupling, so its gap with that may be too wide.", "Calculated moments can open a gap as narrow as this crystal's in one that is really a metal, as r²SCAN's do in TaSe₂, though a real gap may also be wider."]}}